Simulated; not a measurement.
{"formula": "Ba5PdAg2O", "space_group": "Cmc2_1", "property": "Bader charges", "method": {"name": "r²SCAN, with Bader's analysis of the density", "program": "our DFT code", "known_error": "In our tests on over 100 crystals, our DFT code's and VASP's mean charges of an element differed by 0.01 e in the median, and by about 0.3 e at most, in perchlorates, where our DFT code's match a calculation with all the electrons."}, "notes": ["Sites are numbered by element in the order of the structure's list, and are given only where an element's atoms differ by 0.05 e or more.", "A Bader charge is not an oxidation state: in a salt it's usually smaller, and in an alloy it also counts how the atoms share the space.", "Our own script averages the atoms' charges, and gives any maximum of the density on a bond between two like atoms of a non-metal or metalloid to those atoms.", "Electrons between the atoms, as in an electride, count as an atom's unless the density has a maximum there."], "structure": {"cell": {"a": 4.586, "b": 20.247, "c": 14.324}, "sites": [["Ba", "4a", 0, 0.0047, 0], ["Ba", "4a", 0, 0.1574, 0.2509], ["Ba", "4a", 0, 0.174, 0.6161], ["Ba", "4a", 0, 0.2055, 0.9181], ["Ba", "4a", 0, 0.4671, 0.2272], ["Pd", "4a", 0, 0.3098, 0.2717], ["Ag", "4a", 0, 0.3713, 0.5707], ["Ag", "4a", 0, 0.3844, 0.9203], ["O", "4a", 0, 0.0501, 0.6486]], "relaxed_in": "r²SCAN", "starting_structure": "a calculated one from the Alexandria database"}, "values": {"mean_charges_e": {"Ba": 1.15, "Pd": -1.56, "Ag": -1.36, "O": -1.46}, "charges_of_unlike_sites_e": {"Ba1": 1.16, "Ba2": 1.09, "Ba3": 1.19, "Ba4": 1.05, "Ba5": 1.26, "Ag1": -1.32, "Ag2": -1.41}, "mean_basin_volumes_Å3": {"Ba": 34.3, "Pd": 42.7, "Ag": 49.5, "O": 19.3}}, "ground_state": {"method": "r²SCAN", "program": "our DFT code", "energy_above_hull_meV_per_atom": 48, "magnetic_order": "none"}, "run_times": {"this_property": ["Our DFT code, r²SCAN single point with Bader charges (18 atoms, 144 k-points): 41 s on 16 vCPUs (AMD EPYC)."]}}